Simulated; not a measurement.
{"formula": "C11H12F2N4O3", "space_group": "P2_1", "property": "refractive index and optical absorption", "method": {"name": "r²SCAN+rVV10 by independent particles, moved to HSE06's gap, without excitons, local fields, phonons or spin–orbit coupling", "program": "dft", "known_error": "In our tests on three crystals of molecules or rare-gas atoms the refractive index was 6 to 9% too high, partly because their relaxed cells are denser than the measured ones."}, "notes": ["Local fields, which are strong in a molecule or a molecular ion, would lower the index most along its bonds, and can halve the birefringence, though they hardly changed a carbonate's.", "The onsets rest on HSE06's gap, which is too narrow in such crystals, and leave out excitons, which lower a real edge and so take back much of that error, or reverse it. In our two tests, that gap lay 0.3 and 0.4 eV above the measured edge of absorption.", "Coordinates of k are in the reciprocal axes of the conventional cell.", "The remaining notes are on the crystal's structure and ground state.", "In a crystal of molecules, the gap in r²SCAN+rVV10 was typically 35 to 45% narrower than by G₀W₀ in our tests."], "values": {"refractive_index_at_long_wavelengths": 1.71, "electronic_permittivity": 2.92, "refractive_index_at_589_nm": 1.75, "refractive_index_at_589_nm_by_polarisation": {"along b": 1.65, "perpendicular to the bc plane": 1.68, "along c": 1.91}, "birefringence_at_long_wavelengths": 0.224, "birefringence_at_589_nm": 0.266, "abbe_number": 23, "onset_of_direct_absorption_at_1_per_μm_eV": 4.4, "onset_above_band_gap_eV": 0.08, "onset_of_direct_absorption_at_10_per_μm_eV": 4.52, "direct_absorption_at_589_nm_per_μm": 0, "efficiency_of_an_ideal_solar_cell_0.5_μm_thick_by_direct_absorption_percent": 0.0}, "structure": {"cell": {"a": 5.542, "b": 9.627, "c": 10.852, "beta": 98.56}, "sites": [["C", "2a", 0.0156, 0, 0.2112], ["C", "2a", 0.0569, 0.497, 0.1826], ["C", "2a", 0.0391, 0.9523, 0.4318], ["C", "2a", 0.1119, 0.4212, 0.6927], ["C", "2a", 0.1006, 0.9244, 0.0052], ["C", "2a", 0.1401, 0.0958, 0.4086], ["C", "2a", 0.2642, 0.8402, 0.8281], ["C", "2a", 0.2709, 0.839, 0.9582], ["C", "2a", 0.3292, 0.8224, 0.169], ["C", "2a", 0.3691, 0.1286, 0.4973], ["C", "2a", 0.4109, 0.7764, 0.0637], ["H", "2a", -0.0005, 0.4349, 0.3872], ["H", "2a", -0.0015, 0.1744, 0.4155], ["H", "2a", 0.1151, 0.5617, 0.8513], ["H", "2a", 0.1869, 0.5594, 0.2438], ["H", "2a", 0.1903, 0.8774, 0.4482], ["H", "2a", 0.2981, 0.4601, 0.6953], ["H", "2a", 0.3275, 0.1149, 0.5925], ["H", "2a", 0.3282, 0.3313, 0.4815], ["H", "2a", 0.4276, 0.7769, 0.6783], ["H", "2a", 0.3863, 0.7969, 0.2656], ["H", "2a", 0.4459, 0.2117, 0.1802], ["H", "2a", 0.5125, 0.0552, 0.4832], ["O", "2a", 0.1041, 0.4489, 0.4718], ["O", "2a", 0.1914, 0.0885, 0.2829], ["O", "2a", 0.463, 0.264, 0.4818], ["N", "2a", 0.067, 0.5043, 0.0621], ["N", "2a", 0.0968, 0.9212, 0.7597], ["N", "2a", 0.1364, 0.9138, 0.1322], ["N", "2a", 0.4126, 0.7618, 0.7699], ["F", "2a", 0.1277, 0.2796, 0.7166], ["F", "2a", 0.411, 0.1842, 0.9418]], "relaxed_in": "r²SCAN+rVV10", "starting_structure": "a measured one from the Crystallography Open Database"}, "ground_state": {"method": "r²SCAN+rVV10", "program": "dft", "energy_above_hull_meV_per_atom": 290, "magnetic_order": "none"}, "notes_on_the_results": {"notes": ["Every transition is moved up by 0.79 eV, which makes the least direct gap 4.37 eV, as in HSE06. The band gap in HSE06 is 4.32 eV, and without phonons nothing is absorbed between the two.", "The transition across r²SCAN+rVV10's least direct gap, at the zone-boundary point k = (0, 0, 0.5), is forbidden or nearly so: its Kane energy 2|p|²/m is under 0.01 eV. The first transition at that point whose mean Kane energy is 1 eV or more lies 0.21 eV higher.", "Some polarisation reaches 1 per μm at 4.38 eV, and at 4.54 eV all of them do, a spread of 0.17 eV. The first polarisation lies at 28° from c and the last along b, 90° apart. In between, the strongest absorption falls back to 1.9 per μm, at 4.48 eV.", "Up to 11 eV, the mean ε₂, smoothed by 0.1 eV, has peaks of 5.4 at 4.6 eV, 2.2 at 5.1 eV, 3.6 at 6.2 eV and 1.1 at 8.2 eV.", "The remaining notes are on the crystal's structure and ground state.", "Its volume ends 6% smaller than in the measured structure from which it began. The calculation leaves out thermal and zero-point expansion."]}, "run_times": {"this_property": ["HSE06 single point with band energies (64 atoms, 12 k-points, bands at 6 k-points): 62 s on 16 vCPUs (Intel Xeon).", "r²SCAN+rVV10 single point with independent-particle optics (64 atoms, 45 k-points, 253 bands, k·p interpolation between the k-points): 70 s on 16 vCPUs (AMD EPYC).", "r²SCAN+rVV10 single point with independent-particle optics (64 atoms, 45 k-points, 1 k-point for the optics, 94 empty bands): 53 s on 16 vCPUs (Intel Xeon).", "Together these used 49 vCPU-minutes."]}}